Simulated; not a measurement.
{"formula": "HfNbAu6", "space_group": "C2/m", "property": "plasma frequency and Fermi velocity", "method": {"name": "r²SCAN", "program": "The DFT code and BoltzTraP2 26.3.1", "known_error": "In our tests on 28 metals, its plasma frequencies missed the measured ones by 13% in the median and were mostly too high, most of all in the magnets Fe and FeSn, at 1.7 and 2.6 times the measured."}, "notes": ["BoltzTraP2 interpolated the bands from 3038 irreducible k-points. The sums over the Fermi surface are at 300 K, without spin–orbit coupling. The plasma frequency is Drude's, unscreened. All electrons are taken to have one mean free path λ, which isn't calculated. Correlations that make electrons heavier are left out."], "values": {"plasma_frequency_eV": 4.06, "rms_fermi_velocity_1e5_m_per_s": 4.6, "resistivity_times_mean_free_path_1e-16_ohm_m2": 14.8, "lowest_plasma_frequency_eV": 3.9, "highest_plasma_frequency_eV": 4.23, "resistivity_times_mean_free_path_along_best_axis_1e-16_ohm_m2": 13.8, "resistivity_times_mean_free_path_along_worst_axis_1e-16_ohm_m2": 15.6}, "structure": {"cell": {"a": 8.666, "b": 4.351, "c": 8.671, "beta": 119.92}, "sites": [["Hf", "2a", 0, 0, 0], ["Nb", "2d", 0, 0.5, 0.5], ["Au", "4i", 0.1269, 0, 0.3771], ["Au", "4i", 0.2474, 0, 0.7488], ["Au", "4i", 0.3772, 0, 0.1271]], "relaxed_in": "r²SCAN", "starting_structure": "a calculated one from the Alexandria database"}, "ground_state": {"method": "r²SCAN", "program": "dft", "energy_above_hull_meV_per_atom": 95, "magnetic_order": "none"}, "notes_on_the_results": {"notes": ["The plasma frequency is 4.23 eV along b, 4.05 at 19° from the normal to the bc plane and 3.90 at 19° from c, with a root mean square of 4.06. On their own k-mesh, these sums have 0.53 states per eV and atom at the Fermi level.", "The resistivity times λ is 13.8 × 10⁻¹⁶ Ω m² along b, 15.1 at 2° from a and 15.6 at 2° from the normal to the ab plane, with a harmonic mean of 14.8."]}, "run_times": {"this_property": ["r²SCAN single point with band energies, 9 runs (8 atoms, 300 k-points): from 8 s (bands at 146 k-points) to 43 s (bands at 433 k-points) on 16 vCPUs, summing to 3.0 min.", "BoltzTraP2, band interpolation and Boltzmann transport, 4 runs (8 atoms, 6 bands): from 4 s (146 irreducible k-points) to 46 s (3,038 irreducible k-points) on 4 vCPUs (Intel Xeon), summing to 61 s.", "Together these used 53 vCPU-minutes."]}}